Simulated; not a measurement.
{"title": "On LaCl₃(10-10), one La atom takes 3 HCOO in exchange for the surface's halide", "sort": "ligand exchange", "process": "A model of a step in thermal atomic layer etching. Materials and reagents are varied systematically, so this pair needn't be a known or workable etch.", "surface": "LaCl₃(10-10). The reacting atom is one of the top La atoms, chosen for its low coordination. It starts with 8 Cl as neighbours, of which no Cl is terminal.", "notation": "Each energy is that of its equation's right side less the left, so it's negative where energy is released. What isn't in square brackets is a gas.", "series": [{"series": "On LaCl₃(10-10), one La atom takes 3 of an anionic ligand in exchange for the surface's halide", "what_changes": "the ligand", "here": "HCOO"}, {"series": "On LaCl₃(10-10), one La atom takes one HCOO after another", "what_changes": "their number", "here": 3}, {"series": "On chlorides, heavier halides and chlorinated surfaces, a metal atom takes as many HCOO as its valence", "what_changes": "the surface", "here": "LaCl₃(10-10)"}], "method": {"slab": "The slab was cut from the crystal, at r²SCAN+rVV10's lattice, as a stoichiometric and nonpolar one whose ending the learned potential PET-MAD chose. Both its sides were relaxed in r²SCAN+rVV10 before its lowest atoms were held. For this record DFT relaxed all but the 24 held atoms of the slab's 96 (La₂₄Cl₇₂), in a periodic cell of 14.92 by 15.09 Å at 60° (1.96 nm²) that is 32.5 Å high.", "dft": "Plane-wave PAW DFT in our DFT code, with a cutoff of 570 eV (around which the plane waves fade out), the Γ point alone, Gaussian smearing of 0.02 eV and a dipole correction. Each gas is one molecule in a box, at the same cutoff. Structures were converged on r²SCAN+rVV10's own forces, to 0.03 eV/Å unless a doubt says otherwise, by our optimiser, in which a learned potential only chooses the next point. Each energy is then a single point with a search for lower electronic states, magnetic ones included. The values in HSE06-D3(BJ), rev-vdW-DF2, RPBE and ωB97M-V are such single points on r²SCAN+rVV10's structures, and not those methods' own minima or saddles. RPBE has no dispersion term, so can put a state that dispersion binds, as it does a large adsorbed molecule, far too high.", "search": "Each changed surface was searched with the potential PET-MAD-S 1.6, learned from r²SCAN without spin, with D3(BJ) added, in 432 to 480 relaxations from random starts, short hot dynamics, ligands placed anew and hops of anions. Only forms in which every ligand is whole and bonded to the reacting atom, and no other metal atom has moved by over 1.6 Å, were counted. Those counts include a deeper search, from new starts and with more moves of anions, for the surface with 2 HCOO on its La atom and 2 Cl fewer, the surface with 3 HCOO on its La atom and 3 Cl fewer and the surface without its La atom and 3 Cl. The vacancy was also searched without the limit on moves, which gained 0.1 eV at most. Molecules' shapes and spins were searched with the learned potential OrbMol-v2. DFT relaxed the lowest one or few of each, and its own lowest is given. A lower form may exist.", "crystal": "The bulk crystal is LaCl₃ in the space group P6_3/m, relaxed in r²SCAN+rVV10, with a 4×4×5 mesh of k-points."}, "known_errors": ["This sort missed our check against the temperatures at which chlorosilanes and TiCl₄ begin to etch fluoride powders, which tests only an order. Over 17 cases, the energy of an atom's whole removal from one flat face in r²SCAN+rVV10 put 28 of 38 like pairs (74%) in the measured order, where the mark was 75% and chance gives 50%. Those cases rest on seven slabs, and no other ligand or sort of surface was tested.", "A search with twice the effort and another seed led DFT to a form of one of the changed surfaces over 0.1 eV lower in 11 of 46 repeated cases (by up to 1.33 eV). Those repeats were made without any deeper search. On halides, slabs with 1.5 to 2.1 times the atoms changed 12 cases' energies by 0.076 eV on average (2.1% of their mean size), and by at most 0.22. VASP, on the same structures and where it found the same total moments, changed 26 cases' energies by 0.035 eV on average (1.3% of their mean size), and by at most 0.18. A finer k-mesh changed 24 cases' energies by 0.007 eV on average (0.2% of their mean size), and by at most 0.08.", "With two or more ligands on the atom, one search alone can miss a far lower form. ", "Molecules and crystals passed our check of the changes between like cases, against measured or tabulated enthalpies, which include the vibrations that these energies lack. r²SCAN+rVV10's mean errors, with their shares of the enthalpies' mean size, were 0.17 eV (5%) for 19 sublimations of halides, 0.10 eV (9%) for 13 gaseous dimers and adducts, 0.31 eV (33%) for 9 gas reactions that each exchange two to four F for Cl (half of it from InF₃ alone) and 0.33 eV (35%) for 4 reactions that form gaseous acetylacetonates. In the first two groups its values mostly lie above the enthalpies. On r²SCAN+rVV10's structures the four shares were 4, 8, 50 and 52% in HSE06-D3(BJ); 11, 10, 39 and 46% in rev-vdW-DF2; 43, 42, 41 and 53% in RPBE; 4, 5, 35 and 24% in ωB97M-V.", "Energies are electronic ones, extrapolated to no smearing, with no zero-point, thermal or entropy terms and no spin–orbit coupling. They hold for this slab and coverage, and the slab's size wasn't varied for this case.", "These are differences between minima. No barrier was calculated, nor any decomposition of the ligands, and each gas is the one written molecule, though some would condense or form larger ones."], "values": [{"quantity": "energy to take up the last ligand from its acid", "definition": "[the surface with 2 HCOO on its La atom and 2 Cl fewer] + HCOOH → [the surface with 3 HCOO on its La atom and 3 Cl fewer] + HCl", "eV": {"r²SCAN+rVV10": -0.04, "HSE06-D3(BJ)": 0.13, "rev-vdW-DF2": 0.0, "RPBE": 0.32, "ωB97M-V": -0.07}, "agreement": "The 4 methods with dispersion disagree on the sign, and span 0.20 eV. RPBE, without dispersion, has the opposite sign to r²SCAN+rVV10."}, {"quantity": "energy for the atom to leave with its ligands", "definition": "[the surface with 3 HCOO on its La atom and 3 Cl fewer] → [the surface without its La atom and 3 Cl] + La(HCOO)₃", "eV": {"r²SCAN+rVV10": 5.03, "HSE06-D3(BJ)": 4.99, "rev-vdW-DF2": 4.49, "RPBE": 1.87, "ωB97M-V": 5.48}, "agreement": "The 4 methods with dispersion agree on the sign, and span 0.99 eV, or 20% of r²SCAN+rVV10's value. RPBE, without dispersion, has the same sign as r²SCAN+rVV10."}, {"quantity": "energy for the atom to leave as its plain halide", "definition": "[the starting surface] → [the surface without its La atom and 3 Cl] + LaCl₃", "eV": {"r²SCAN+rVV10": 4.93, "HSE06-D3(BJ)": 5.1, "rev-vdW-DF2": 4.51, "RPBE": 2.21, "ωB97M-V": 5.44}, "agreement": "The 4 methods with dispersion agree on the sign, and span 0.93 eV, or 19% of r²SCAN+rVV10's value. RPBE, without dispersion, has the same sign as r²SCAN+rVV10."}, {"quantity": "energy of the whole removal from this site", "definition": "[the starting surface] + 3 HCOOH → [the surface without its La atom and 3 Cl] + La(HCOO)₃ + 3 HCl", "eV": {"r²SCAN+rVV10": 4.57, "HSE06-D3(BJ)": 4.88, "rev-vdW-DF2": 4.12, "RPBE": 2.18, "ωB97M-V": 4.98}, "agreement": "The 4 methods with dispersion agree on the sign, and span 0.86 eV, or 19% of r²SCAN+rVV10's value. RPBE, without dispersion, has the same sign as r²SCAN+rVV10."}, {"quantity": "energy of the whole removal from the bulk crystal", "definition": "[one La atom's share of the bulk crystal] + 3 HCOOH → La(HCOO)₃ + 3 HCl", "eV": {"r²SCAN+rVV10": 3.14, "HSE06-D3(BJ)": 3.43, "rev-vdW-DF2": 2.8, "RPBE": 1.46, "ωB97M-V": 3.34}, "agreement": "The 4 methods with dispersion agree on the sign, and span 0.63 eV, or 20% of r²SCAN+rVV10's value. RPBE, without dispersion, has the same sign as r²SCAN+rVV10."}], "states": {"about": "All of these are r²SCAN+rVV10's, unless a key names another method. An atom's number is its place in the cell, and a bonded neighbour is any atom within about 1.3 times the sum of the covalent radii. A slab's gap and edges are those of the whole thin slab at its k-points, surface states and underside included, so they aren't the material's own. Where a molecule has no bound empty level, its LUMO is a state of its box. The dipole is the whole cell's, and is positive where its positive end is on top. Numbers differ from state to state. Positions are those of the reacting atom, its ligands and their bonded neighbours, or of the atoms around a vacancy, with the vacuum along +z.", "each": [{"state": "the starting surface", "formula": "La₂₄Cl₇₂", "bonded_neighbours_Å": {"La22": "8 Cl at 2.87 to 3.00"}, "bonds_that_tie_it_to_the_surface_Å": {"La22": [2.87, 2.87, 2.89, 2.93, 2.95, 2.95, 3.0, 3.0]}, "bader_charges_e": {"La22": 2.14}, "gap_eV": {"r²SCAN+rVV10": 4.34, "HSE06-D3(BJ)": 5.71}, "band_edges_from_the_vacuum_eV": {"r²SCAN+rVV10": {"highest_filled": -8.01, "lowest_empty": -3.68}, "HSE06-D3(BJ)": {"highest_filled": -8.57, "lowest_empty": -2.87}}, "dipole_e_Å": -0.01, "positions_Å": "La22 11.19 1.09 16.20; Cl56 10.42 -1.09 14.37; Cl57 13.23 -1.09 16.48; Cl65 12.98 1.09 13.88; Cl75 10.42 3.28 14.37; Cl76 13.23 3.28 16.48; Cl77 8.31 1.09 15.90; Cl85 10.32 -1.09 17.85; Cl89 10.31 3.28 17.85"}, {"state": "the surface with 2 HCOO on its La atom and 2 Cl fewer", "formula": "La₂₄C₂H₂O₄Cl₇₀", "other_starts_relaxed_by_dft_lie_higher_by_eV": [0.0, 0.13, 0.13], "bonded_neighbours_Å": {"La22": "O101 2.38, O95 2.46, Cl77 2.90, Cl65 2.92, Cl56 2.92, Cl57 2.93, Cl75 2.94, Cl76 3.01"}, "bonds_that_tie_it_to_the_surface_Å": {"La22": [2.9, 2.92, 2.92, 2.93, 2.94, 3.01]}, "ligands'_bonds_to_metal_atoms_Å": ["HCOO: O95–La14 2.77, O95–La22 2.46, C96–La14 2.98, O97–La14 2.46", "HCOO: O99–La20 2.34, O101–La22 2.38"], "rise_from_its_starting_place_Å": -0.07, "bader_charges_e": {"La22": 2.2, "O95": -1.3, "O97": -1.24, "O99": -1.28, "O101": -1.28, "sum over the ligands": -1.48}, "gap_eV": {"r²SCAN+rVV10": 4.35, "HSE06-D3(BJ)": 5.72}, "dipole_e_Å": 0.41}, {"state": "the surface with 3 HCOO on its La atom and 3 Cl fewer", "formula": "La₂₄C₃H₃O₆Cl₆₉", "other_starts_relaxed_by_dft_lie_higher_by_eV": [0.04, 0.13, 0.15], "bonded_neighbours_Å": {"La22": "O100 2.37, O102 2.50, O94 2.51, O104 2.87, Cl64 2.92, Cl56 2.95, Cl76 2.96, Cl74 3.00, Cl75 3.04, C103 3.06"}, "bonds_that_tie_it_to_the_surface_Å": {"La22": [2.92, 2.95, 2.96, 3.0, 3.04]}, "ligands'_bonds_to_metal_atoms_Å": ["HCOO: O94–La14 2.62, O94–La22 2.51, C95–La14 2.91, O96–La14 2.48", "HCOO: O98–La20 2.33, O100–La22 2.37", "HCOO: O102–La22 2.50, C103–La22 3.06, O104–La14 2.95, O104–La17 2.62, O104–La22 2.87"], "rise_from_its_starting_place_Å": 0.02, "bader_charges_e": {"La22": 2.23, "O94": -1.29, "O96": -1.24, "O98": -1.28, "O100": -1.28, "O102": -1.25, "O104": -1.31, "sum over the ligands": -2.25}, "gap_eV": {"r²SCAN+rVV10": 4.34, "HSE06-D3(BJ)": 5.71}, "band_edges_from_the_vacuum_eV": {"r²SCAN+rVV10": {"highest_filled": -7.64, "lowest_empty": -3.29}, "HSE06-D3(BJ)": {"highest_filled": -8.19, "lowest_empty": -2.48}}, "dipole_e_Å": 0.41, "positions_Å": "La14 11.24 -3.35 16.16; La17 14.86 -1.11 14.06; La20 11.20 5.61 16.23; La22 11.27 0.95 16.22; Cl56 10.44 -1.15 14.32; Cl64 12.95 1.11 13.84; Cl74 10.37 3.29 14.59; Cl75 13.12 3.34 16.50; Cl76 8.32 1.03 15.95; O94 10.57 -1.15 17.43; C95 11.07 -1.63 18.50; O96 11.73 -2.68 18.50; H97 10.90 -1.09 19.44; O98 10.56 4.37 18.09; C99 10.42 3.26 18.67; O100 10.51 2.14 18.13; H101 10.19 3.29 19.75; O102 13.05 0.21 17.82; C103 13.62 -0.71 17.24; O104 13.22 -1.16 16.09; H105 14.50 -1.20 17.69"}, {"state": "HCOOH", "formula": "CH₂O₂", "bonded_neighbours_Å": {"H1": "O2 0.97"}, "bader_charges_e": {"H1": 0.59, "O4": -1.21}}, {"state": "HCl", "formula": "HCl", "bonded_neighbours_Å": {"H1": "Cl2 1.28"}, "bader_charges_e": {"H1": 0.29, "Cl2": -0.29}}, {"state": "the surface without its La atom and 3 Cl", "formula": "La₂₃Cl₆₉", "other_starts_relaxed_by_dft_lie_higher_by_eV": [0.01, 0.19, 0.56], "bonded_neighbours_Å": {"Cl55": "La13 2.77, La14 2.88", "Cl73": "La21 2.77, La20 2.88", "Cl63": "La17 2.80, La16 2.80", "Cl85": "La20 2.76, La16 2.98", "Cl81": "La14 2.76, La17 2.98", "La14": "Cl81 2.76, Cl54 2.85, Cl55 2.88, Cl59 2.89, Cl82 2.90, Cl56 2.90, Cl76 2.94", "La20": "Cl85 2.76, Cl61 2.85, Cl73 2.88, Cl84 2.89, Cl68 2.89, Cl70 2.90, Cl69 2.93", "La16": "9 Cl at 2.80 to 3.09"}, "gap_eV": {"r²SCAN+rVV10": 4.16, "HSE06-D3(BJ)": 5.48}, "dipole_e_Å": 0.16, "positions_Å": "La14 18.58 9.74 15.98; La16 22.20 16.32 14.21; La20 18.58 18.67 15.98; Cl55 17.50 12.23 15.02; Cl63 20.38 14.20 14.05; Cl73 17.50 16.18 15.02; Cl81 20.50 11.62 16.61; Cl85 20.50 16.79 16.61"}, {"state": "La(HCOO)₃", "formula": "LaC₃H₃O₆", "bonded_neighbours_Å": {"La1": "O8 2.45, O10 2.45, O2 2.45, O4 2.45, O12 2.45, O6 2.45, C11 2.79, C3 2.79, C7 2.79"}, "bader_charges_e": {"La1": 2.26, "O2": -1.26, "O4": -1.26, "O6": -1.26, "O8": -1.26, "O10": -1.26, "O12": -1.26}, "homo_lumo_gap_eV": {"r²SCAN+rVV10": 5.44, "HSE06-D3(BJ)": 7.25}, "positions_Å": "La1 9.30 7.96 8.74; O2 11.17 6.52 8.09; C3 11.83 7.50 7.64; O4 11.39 8.68 7.67; H5 12.83 7.32 7.22; O6 7.64 8.97 7.25; C7 7.04 7.87 7.10; O8 7.43 6.81 7.67; H9 6.15 7.83 6.45; O10 9.20 9.47 10.66; C11 9.03 8.51 11.46; O12 8.99 7.30 11.07; H13 8.93 8.72 12.54"}, {"state": "LaCl₃", "formula": "LaCl₃", "bonded_neighbours_Å": {"La1": "Cl3 2.58, Cl4 2.58, Cl2 2.58"}, "bader_charges_e": {"La1": 2.07, "Cl4": -0.69}}]}, "run_times": ["r²SCAN+rVV10 relaxation in our DFT code, with the learned potential PET-MAD choosing the steps, 17 runs (92 to 105 atoms): 38 to 181 s each on 16 vCPUs (AMD EPYC, Intel Xeon).", "r²SCAN+rVV10 single point in our DFT code, with a search for lower electronic states, 17 runs (92 to 105 atoms): 76 to 313 s each on 16 vCPUs (AMD EPYC, Intel Xeon).", "search for low forms with the learned potential PET-MAD and D3(BJ), 9 runs (92 to 105 atoms): 737 to 2,663 s each on 16 vCPUs (AMD EPYC, Intel Xeon).", "search for low forms with the learned potential PET-MAD and D3(BJ) (96 atoms): 1,406 s on 32 vCPUs (AMD EPYC).", "rev-vdW-DF2 single point in our DFT code, with a search for lower electronic states, 5 runs (92 to 105 atoms): 58 to 144 s each on 16 vCPUs (AMD EPYC, Intel Xeon).", "RPBE single point in our DFT code, with a search for lower electronic states, 5 runs (92 to 105 atoms): 40 to 88 s each on 16 vCPUs (AMD EPYC, Intel Xeon).", "HSE06-D3(BJ) single point in our DFT code, with a search for lower electronic states, 3 runs (92 to 96 atoms): 18 to 22 s each on one H200.", "ωB97M-V single point in our DFT code, with a search for lower electronic states, 3 runs (96 to 105 atoms): 46 to 64 s each on one H100.", "HSE06-D3(BJ) single point in our DFT code, with a search for lower electronic states, 2 runs (102 to 105 atoms): 20 to 21 s each on one H100.", "search for a molecule's low forms with the learned potential OrbMol-v2, 4 runs (2 to 13 atoms): 9 to 30 s each on 8 vCPUs (AMD EPYC, Intel Xeon).", "r²SCAN+rVV10 relaxation of a molecule in our DFT code, with the learned potential OrbMol-v2 choosing the steps, 4 runs (2 to 13 atoms): 13 to 29 s each on 16 vCPUs (AMD EPYC).", "r²SCAN+rVV10 single point of a molecule in our DFT code, with a search for lower electronic states, 3 runs (2 to 5 atoms): 37 to 40 s each on 8 vCPUs (AMD EPYC).", "rev-vdW-DF2 single point of a molecule in our DFT code, with a search for lower electronic states, 3 runs (2 to 5 atoms): 21 to 26 s each on 8 vCPUs (AMD EPYC).", "RPBE single point of a molecule in our DFT code, with a search for lower electronic states, 3 runs (2 to 5 atoms): 9 to 13 s each on 8 vCPUs (AMD EPYC).", "HSE06-D3(BJ) single point of a molecule in our DFT code, with a search for lower electronic states, 3 runs (2 to 5 atoms): 17 to 31 s each on 8 vCPUs (AMD EPYC).", "ωB97M-V single point of a molecule in our DFT code, with a search for lower electronic states, 3 runs (2 to 5 atoms): 60 to 78 s each on 8 vCPUs (AMD EPYC).", "ωB97M-V single point in our DFT code, with a search for lower electronic states, 2 runs (92 atoms): 45 to 48 s each on one H200.", "r²SCAN+rVV10 single point of a molecule in our DFT code, with a search for lower electronic states (13 atoms): 34 s on 16 vCPUs (AMD EPYC).", "rev-vdW-DF2 single point of a molecule in our DFT code, with a search for lower electronic states (13 atoms): 22 s on 16 vCPUs (AMD EPYC).", "RPBE single point of a molecule in our DFT code, with a search for lower electronic states (13 atoms): 14 s on 16 vCPUs (AMD EPYC).", "HSE06-D3(BJ) single point of a molecule in our DFT code, with a search for lower electronic states (13 atoms): 17 s on one H200.", "ωB97M-V single point of a molecule in our DFT code, with a search for lower electronic states (13 atoms): 32 s on one H200.", "r²SCAN+rVV10 single point of the bulk crystal in our DFT code, with a search for lower electronic states (8 atoms): 7 s on 16 vCPUs (AMD EPYC).", "rev-vdW-DF2 single point of the bulk crystal in our DFT code, with a search for lower electronic states (8 atoms): 5 s on 16 vCPUs (AMD EPYC).", "RPBE single point of the bulk crystal in our DFT code, with a search for lower electronic states (8 atoms): 5 s on 16 vCPUs (AMD EPYC).", "HSE06-D3(BJ) single point of the bulk crystal in our DFT code, with a search for lower electronic states (8 atoms): 97 s on 16 vCPUs (AMD EPYC).", "ωB97M-V single point of the bulk crystal in our DFT code, with a search for lower electronic states (8 atoms): 18 s on one H200."]}